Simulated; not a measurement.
{"formula": "HfFePd6", "space_group": "P4/mmm", "property": "magnetic ground state among collinear orders", "method": {"name": "r²SCAN", "program": "dft", "known_error": "On metals of V to Ni other than oxides and halides in our tests, it told rightly whether a magnet has a net moment or is an antiferromagnet in 82 of 96, made strong magnets' net moments 14% too large on average, and gave moments to 13 of 22 that have no magnetic order. Its competing phases and elements may have used any of our builds. Put on one zero, their energies agreed within 0.13 meV per atom in nine of ten, but about one magnetic run in fifty ended in another state."}, "notes": ["The moments are spins alone, and a site's is that within a sphere whose radius is about 0.4 of its atom's shortest bond.", "A label such as Pd1 counts that element's sites, in the structure's order.", "The values with spin–orbit coupling rest on a further run, with no atom moved and the spins started along c. All the others leave it out.", "Moments that are too large can reverse the polarisation's sign, as they do in iron.", "r²SCAN puts the magnetic metals Cr, Fe and Co too low in energy beside many of their compounds, so one that has been made can seem unstable, most of all where that element is among its competing phases.", "In our tests r²SCAN made most magnetic metals' net moments too large, a few by over half. A weak moment can be several times too large, and even a large one may not be real."], "caution": "Some of these results are doubtful; see the notes after them.", "structure": {"cell": {"a": 3.932, "c": 7.828}, "sites": [["Hf", "1a", 0, 0, 0], ["Fe", "1b", 0, 0, 0.5], ["Pd", "1c", 0.5, 0.5, 0], ["Pd", "1d", 0.5, 0.5, 0.5], ["Pd", "4i", 0, 0.5, 0.2559]], "relaxed_in": "r²SCAN", "starting_structure": "a calculated one from the Alexandria database"}, "values": {"magnetic_order": "ferromagnetic", "kind_of_order_is_decided_in_this_method": true, "net_moment_μB_per_formula_unit": 4.48, "magnetisation_T": 0.43, "site_moments_μB": {"Fe": 3.66, "Pd1": 0.06, "Pd2": 0.25, "Pd3": 0.15}, "spin_polarisation_at_fermi_level_percent": -16, "with_spin_orbit": {"sizes_of_spin_moments_μB": {"Fe": 3.66, "Pd": {"from": 0.07, "to": 0.27}}, "net_spin_moment_μB_per_formula_unit": 4.54}, "without_it_on_the_same_k_points": {"sizes_of_spin_moments_μB": {"Fe": 3.66, "Pd": {"from": 0.07, "to": 0.27}}, "net_spin_moment_μB_per_formula_unit": 4.55}, "list_of_orders": [{"order": "parallel spins", "energy_meV_per_magnetic_atom": 0}, {"order": "spins opposed in half of the Fe–Fe pairs at 3.93 Å and none at 7.82 Å", "energy_meV_per_magnetic_atom": 3.7}, {"order": "spins opposed in 1/4 of the Fe–Fe pairs at 3.93 Å and none at 7.82 Å", "energy_meV_per_magnetic_atom": 24}, {"order": "spins opposed in half of the Fe–Fe pairs at 3.93 Å and all at 7.82 Å", "energy_meV_per_magnetic_atom": 28}, {"order": "spins opposed in all of the Fe–Fe pairs at 3.93 Å and none at 7.82 Å", "energy_meV_per_magnetic_atom": 32}]}, "ground_state": {"method": "r²SCAN", "program": "dft", "energy_above_hull_meV_per_atom": 5}, "notes_on_the_results": {"notes": ["By their coarse meshes of k-points, the list's energies can be several meV off.", "The polarisation is averaged over about 0.1 eV, and is negative since it favours the minority spin.", "This is the lowest state found from eight collinear starts. The list's distances and energies, per Fe, are from rougher runs with fewer k-points, on the structure relaxed from parallel spins. With the two compared states relaxed and with the full k-points, the best other state lies 9.1 meV per Fe higher. The list leaves out further states, from +34 up."]}}